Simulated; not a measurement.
{"formula": "VMo2Te6", "space_group": "C2/m", "property": "band gap", "method": {"name": "HSE06, without phonons or spin–orbit coupling", "program": "dft", "known_error": "In our tests HSE06 left no gap in two magnets that are measured to have one of about 1 eV or more."}, "notes": ["The calculation keeps the crystal's symmetry, so it could miss a gap that needs orbitals or charges to order, or atoms to pair.", "Spin–orbit coupling, which is left out, can open a gap in a partly filled 4d or 5d shell.", "The remaining notes are on the crystal's structure and ground state.", "r²SCAN+rVV10 can give a metal moments that are too large, or that the real one lacks, and can choose the wrong order."], "values": {"band_gap_eV": 0.0}, "structure": {"cell": {"a": 17.554, "b": 3.441, "c": 8.172, "beta": 107.07}, "sites": [["V", "2a", 0, 0, 0], ["Mo", "4i", 0.3105, 0, 0.6098], ["Te", "4i", 0.1571, 0, 0.6128], ["Te", "4i", 0.1654, 0, 0.1074], ["Te", "4i", 0.482, 0, 0.7356]], "relaxed_in": "r²SCAN+rVV10", "starting_structure": "a calculated one from the Alexandria database"}, "ground_state": {"method": "r²SCAN+rVV10", "program": "dft", "energy_above_hull_meV_per_atom": 81, "band_gap_eV": 0.0, "band_gap_with_spin_orbit_eV": 0.0, "magnetic_order": "antiferromagnetic"}, "run_times": {"this_property": ["HSE06 single point with band energies, 2 runs (18 atoms, 42 k-points, bands at 10 k-points, spin-polarised): 2.4 min each on 32 vCPUs (AMD EPYC).", "PBEsol+U single point, 6 runs (18 atoms, 10 k-points, spin-polarised): 9 to 39 s each on 4 vCPUs (Intel Xeon), summing to 1.8 min.", "PBEsol+U search for the lowest filling of the orbitals (18 atoms, 10 k-points, spin-polarised, light settings): 3.0 min on 4 vCPUs (Intel Xeon).", "Together these used 2.9 vCPU-hours."]}}